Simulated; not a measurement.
{"formula": "Ba6AsP3", "space_group": "R3", "property": "Seebeck coefficient against doping and temperature", "of": {"carriers": "holes"}, "method": {"name": "Boltzmann equation at a constant relaxation time, on HSE06's bands with spin–orbit coupling, as our own script fitted them to its levels and r²SCAN's", "program": "The DFT code and BoltzTraP2 26.3.1", "known_error": "In our only tests with gaps over 1 eV in r²SCAN, on three oxides and TiCoSb, whose gaps reach 2.2 eV, it fell short of all 14 measured coefficients, typically by a third."}, "notes": ["BoltzTraP2 interpolated the bands from 176 k-points that symmetry leaves distinct, and misses further points near the edges by about 2 meV.", "Each mass is that of one parabolic band with as many holes and the same conductivity or Seebeck coefficient.", "The values without an axis are for grains of all orientations side by side.", "While one sign of carrier conducts, the coefficient depends on how the relaxation time changes with energy, and not on its length. The second set of values has scattering in proportion to the density of states, which in doped crystals missed measurements by more, nearly always falling short, and sometimes had the wrong sign.", "Doping only moves the Fermi level in the static crystal's bands, which is crude at 10²¹ per cm³. Phonon drag and polarons are left out, and whether the crystal can be so doped or so heated isn't calculated."], "caution": "Some of these results are doubtful; see the notes after them.", "values": {"net_doping_per_cm3": [1e+18, 1e+19, 1e+20, 1e+21], "seebeck_coefficient_microvolt_per_K": {"300 K": [693, 494, 298, 111], "600 K": [763, 565, 367, 173], "900 K": [792, 605, 407, 211]}, "seebeck_coefficient_with_scattering_by_density_of_states_microvolt_per_K": {"300 K": [642, 444, 250, 76], "600 K": [725, 526, 329, 138], "900 K": [222, 565, 375, 181]}, "seebeck_coefficient_by_axis_microvolt_per_K": {"a": {"300 K": [688, 490, 293, 106], "600 K": [757, 559, 361, 167], "900 K": [788, 600, 401, 205]}, "c": {"300 K": [703, 505, 308, 123], "600 K": [774, 576, 378, 183], "900 K": [800, 615, 417, 221]}}, "conductivity_over_relaxation_time_1e18_per_ohm_m_s": {"300 K": [0.014, 0.14, 1.4, 11], "600 K": [0.0092, 0.092, 0.9, 7.9], "900 K": [0.0068, 0.067, 0.66, 6.0]}, "conductivity_over_relaxation_time_by_axis_1e18_per_ohm_m_s": {"a": {"300 K": [0.014, 0.14, 1.4, 11], "600 K": [0.0091, 0.091, 0.89, 7.7], "900 K": [0.0065, 0.064, 0.64, 5.7]}, "c": {"300 K": [0.013, 0.13, 1.3, 11], "600 K": [0.0094, 0.094, 0.93, 8.4], "900 K": [0.0073, 0.072, 0.72, 6.7]}}, "undoped_seebeck_coefficient_microvolt_per_K": {"900 K": -662}, "undoped_seebeck_coefficient_with_scattering_by_density_of_states_microvolt_per_K": {"900 K": -748}, "undoped_seebeck_coefficient_by_axis_microvolt_per_K": {"a": {"900 K": -639}, "c": {"900 K": -691}}, "undoped_conductivity_over_relaxation_time_1e18_per_ohm_m_s": {"900 K": 0.0019}, "undoped_conductivity_over_relaxation_time_by_axis_1e18_per_ohm_m_s": {"a": {"900 K": 0.0016}, "c": {"900 K": 0.0025}}, "undoped_carriers_of_each_sign_per_cm3": {"900 K": 2.2e+16}, "fermi_level_below_the_valence_band_top_eV": {"300 K": [-0.15, -0.09, -0.03, 0.05], "600 K": [-0.36, -0.24, -0.12, 0.01], "900 K": [-0.59, -0.41, -0.23, -0.04]}, "conductivity_mass_in_electron_masses": {"300 K": [2.0, 2.0, 2.1, 2.5], "600 K": [3.1, 3.1, 3.1, 3.6], "900 K": [4.2, 4.2, 4.2, 4.7]}, "seebeck_mass_in_electron_masses": {"300 K": [4.7, 4.7, 4.6, 4.1], "600 K": [4.0, 4.0, 4.0, 3.8], "900 K": [3.7, 3.7, 3.7, 3.5]}, "highest_power_factor_over_relaxation_time_1e10_W_per_m_K2_s": {"300 K": 17, "600 K": 24, "900 K": 27}, "doping_at_that_power_factor_per_cm3": {"300 K": 4e+20, "600 K": 8e+20, "900 K": 1e+21}, "seebeck_coefficient_at_that_power_factor_microvolt_per_K": {"300 K": 180, "600 K": 188, "900 K": 211}, "gap_of_these_bands_eV": 1.43}, "structure": {"cell": {"a": 8.194, "c": 21.343}, "sites": [["Ba", "9b", 0.0035, 0.7058, 0], ["Ba", "9b", 0.0102, 0.2955, 0.5011], ["As", "3a", 0, 0, 0.1093], ["P", "3a", 0, 0, 0.396], ["P", "3a", 0, 0, 0.6068], ["P", "3a", 0, 0, 0.8975]], "relaxed_in": "r²SCAN+rVV10", "starting_structure": "a calculated one from the Alexandria database"}, "ground_state": {"method": "r²SCAN+rVV10", "program": "dft", "energy_above_hull_meV_per_atom": 70, "magnetic_order": "none"}, "notes_on_the_results": {"notes": ["The bands are r²SCAN's, corrected by a fit to HSE06's own levels at 52 k-points. Near the edges the fit misses a point that is left out of it by about 4 meV, on average.", "The bands have a gap of 1.43 eV, against a gap of 1.14 eV in r²SCAN with spin–orbit coupling.", "Within 0.3 eV of their top, the valence bands have maxima at the zone-boundary point k = (0, 0.5, 1) (3 valleys), at a point near k = (0.2, −0.18, 0.08) (one valley, in one spin–orbit branch, 0.07 eV lower), at a point near k = (0, 0.2, 0.1) (6 valleys, in one spin–orbit branch, 0.09 eV lower), at Γ (one valley, in one spin–orbit branch, 0.14 eV lower) and further off at other points. Here k is in the reciprocal axes of the conventional cell. Valleys with a barrier of under 15 meV between them count as one. Where the coupling parts the spins, a valley that is named for a point may lie beside it.", "The undoped crystal's own electrons and holes change the coefficient by 10 μV/K or more up to 10¹⁸ per cm³ at 900 K, and the second set's often at heavier doping and lower temperature too. Those values hang on the gap, and on giving electrons and holes the same relaxation time.", "The undoped values hang on the gap, and the coefficient above all on the assumption that electrons and holes have the same relaxation time. At 900 K they hold only for a perfect crystal, since a real one's defects can outnumber so few carriers. At 900 K the coefficient can be tens of μV/K off, since the sums count no state over 18 kT from the Fermi level. At 300 and 600 K the gap is too wide for the sums to give them.", "The highest power factor is sought among the dopings of 10¹⁷ to 10²¹ per cm³ that give the coefficient the carriers' own sign, and leave the Fermi level within 0.5 eV of the gap. At 900 K it is still rising at one of those limits.", "The remaining notes are on the crystal's structure and ground state.", "At its size, the gap in r²SCAN+rVV10 is typically 20 to 40% too narrow, by our tests, and can be under half the real one."]}, "run_times": {"this_property": ["r²SCAN single point, 2 runs (10 atoms): 10 s (3×3×3 k-mesh) and 20 s (98 k-points) on 4 vCPUs (AMD EPYC).", "r²SCAN single point with band energies, 3 runs (10 atoms, 3×3×3 k-mesh): from 16 s (bands at 15 k-points) to 27 s (bands at 40 k-points) on 4 vCPUs (AMD EPYC), summing to 68 s.", "r²SCAN+SOC single point with band energies, 5 runs (10 atoms, 3×3×3 k-mesh): from 9 s (bands at 4 k-points) to 49 s (bands at 136 k-points) on 16 vCPUs, summing to 1.9 min.", "Gaussian-process model of a hybrid's correction to the bands, 3 runs: 2 to 4 s each on 4 vCPUs (Intel Xeon), summing to 8 s.", "HSE06+SOC single point with band energies, 2 runs (10 atoms, 2×2×2 k-mesh, light settings): 6.7 min (bands at 20 k-points) and 9.7 min (bands at 28 k-points) on 16 vCPUs (Intel Xeon).", "BoltzTraP2, band interpolation and Boltzmann transport (10 atoms, 30 bands, 176 irreducible k-points): 6 s on 4 vCPUs (Intel Xeon).", "BoltzTraP2, band interpolation and search for valleys (10 atoms, 30 bands, 176 irreducible k-points): 3 s on 4 vCPUs (Intel Xeon).", "Together these used 5.0 vCPU-hours."]}}